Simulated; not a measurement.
{"formula": "Zr3Mo", "space_group": "Imm2", "property": "plasma frequency and Fermi velocity", "method": {"name": "r²SCAN", "program": "The DFT code and BoltzTraP2 26.3.1", "known_error": "In our tests on 28 metals, its plasma frequencies missed the measured ones by 13% in the median and were mostly too high, most of all in the magnets Fe and FeSn, at 1.7 and 2.6 times the measured."}, "notes": ["BoltzTraP2 interpolated the bands from 1105 irreducible k-points. The sums over the Fermi surface are at 300 K, without spin–orbit coupling. The plasma frequency is Drude's, unscreened. All electrons are taken to have one mean free path λ, which isn't calculated. Correlations that make electrons heavier are left out."], "structure": {"cell": {"a": 3.429, "b": 9.891, "c": 4.973}, "sites": [["Zr", "2a", 0, 0, 0], ["Zr", "4d", 0, 0.2172, 0.4912], ["Mo", "2b", 0, 0.5, 0.0235]], "relaxed_in": "r²SCAN", "starting_structure": "a calculated one from the Alexandria database"}, "values": {"plasma_frequency_eV": 4.42, "rms_fermi_velocity_1e5_m_per_s": 4.46, "resistivity_times_mean_free_path_1e-16_ohm_m2": 11.7, "lowest_plasma_frequency_eV": 3.46, "highest_plasma_frequency_eV": 5.14, "resistivity_times_mean_free_path_along_best_axis_1e-16_ohm_m2": 8.51, "resistivity_times_mean_free_path_along_worst_axis_1e-16_ohm_m2": 19.1}, "ground_state": {"method": "r²SCAN", "program": "dft", "energy_above_hull_meV_per_atom": 59, "magnetic_order": "none"}, "notes_on_the_results": {"notes": ["The plasma frequency is 5.14 eV along a, 4.51 along c and 3.46 along b, with a root mean square of 4.42. On their own k-mesh, these sums have 0.79 states per eV and atom at the Fermi level.", "The resistivity times λ is 8.51 × 10⁻¹⁶ Ω m² along a, 11.5 along c and 19.1 along b, with a harmonic mean of 11.7."]}, "run_times": {"this_property": ["r²SCAN single point with band energies, 4 runs (4 atoms, 540 k-points): from 15 s (bands at 162 k-points) to 23 s (bands at 320 k-points) on 4 vCPUs (AMD EPYC), summing to 79 s.", "r²SCAN single point with band energies (4 atoms, 540 k-points, bands at 1,105 k-points): 12 s on 16 vCPUs (AMD EPYC).", "BoltzTraP2, band interpolation and Boltzmann transport, 3 runs (4 atoms, 5 bands): from 4 s (408 irreducible k-points) to 7 s (1,105 irreducible k-points) on 4 vCPUs (AMD EPYC), summing to 16 s.", "Together these used 9.5 vCPU-minutes."]}}